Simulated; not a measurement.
{"formula": "TiNb14Pt", "space_group": "Cmmm", "property": "orbital make-up of the electronic states", "method": {"name": "r²SCAN, with Löwdin's projections of the states", "program": "our DFT code", "known_error": "In our tests on 61 crystals, our DFT code and VASP agreed within 0.05 eV on a centre and 1 point on a share nine times in ten, but another choice of orbitals often changes a share by 10 to 60% of itself, and typically moves a centre by 0.1 eV, or by 0.3 for an early metal's d and 0.7 for a metal's p."}, "notes": ["Our DFT code projects the states on free atoms' orbitals, made orthogonal by Löwdin's method, and our own script averages over energy, so counts and shares are approximate.", "A shell's centre is the mean energy of the middle 80% of its filled states, over all its element's atoms, and its marks are the means around their 10% and 90% points. Its count includes its share of the bonds, so a formally empty shell has one too.", "Energies are from the Fermi level, and states are counted down to −12 eV, or −17 for Ti 3d and Nb 4d. A shell may have gaps between its marks, so its centre is a mean and needn't be a level. Weight in a distant band can pull a mark far out, and the centre too.", "Densities of states are of both spins, and are converged to about 5%, except beside narrow peaks and in dips. Those at the Fermi level are averaged over about 0.1 eV, so beside a steep edge they take in its tail.", "The rest of the states lies in shells that aren't named, such as most elements' outer s, or in no orbital, as between the atoms. Most metals' empty p shells aren't projected on, so their neighbours' counts and shares take in part of that weight.", "These states are calculated without spin–orbit coupling, which would split Pt 5d.", "The remaining notes are on the crystal's structure and ground state.", "r²SCAN can give a metal moments that are too large, or that the real one lacks, and can choose the wrong order."], "caution": "The crystal's structure or ground state is in some doubt; see the notes after the results.", "values": {"filled_shells": {"Ti 3d": {"electrons_per_atom": 2.8, "centre_eV": -1.28, "lower_mark_eV": -3.1, "upper_mark_eV": -0.2}, "Nb 4d": {"electrons_per_atom": 4.2, "centre_eV": -1.74, "lower_mark_eV": -3.5, "upper_mark_eV": -0.4}, "Pt 5d": {"electrons_per_atom": 8.7, "centre_eV": -4.27, "lower_mark_eV": -4.7, "upper_mark_eV": -2.3}}, "states_at_the_fermi_level_per_eV_per_atom": 1.11, "mean_states_per_eV_per_atom_in_ranges_from_the_fermi_level": {"−1.5 to 0 eV": 1.35, "−0.3 to 0 eV": 1.28, "0 to 0.3 eV": 0.99, "0 to 1.5 eV": 0.71}, "shares_at_the_fermi_level_percent": {"Nb 4d": 76, "Ti 3d": 9, "Pt 5d": 1, "the rest": 13}, "states_at_the_fermi_level_per_eV_per_atom_of_its_element": {"Ti 3d": 1.62, "Nb 4d": 0.97, "Pt 5d": 0.26}}, "structure": {"cell": {"a": 6.588, "b": 9.397, "c": 9.143}, "sites": [["Ti", "2a", 0, 0, 0], ["Nb", "2c", 0.5, 0, 0.5], ["Nb", "2d", 0, 0, 0.5], ["Nb", "4e", 0.25, 0.25, 0], ["Nb", "4f", 0.25, 0.25, 0.5], ["Nb", "8n", 0, 0.2484, 0.2442], ["Nb", "8o", 0.2476, 0, 0.2497], ["Pt", "2b", 0.5, 0, 0]], "relaxed_in": "r²SCAN", "starting_structure": "a calculated one from the Alexandria database"}, "ground_state": {"method": "r²SCAN", "program": "our DFT code", "energy_above_hull_meV_per_atom": 39, "magnetic_order": "ferromagnetic", "kind_of_order_is_decided_in_this_method": false}, "notes_on_the_results": {"notes": ["Within 1.5 eV of the Fermi level the density of states, per eV and atom and averaged over about 0.1 eV, is highest (1.56) at −0.40 eV. It stays above half of that from −1.93 to +0.33 eV, which reaches beyond those 1.5 eV. Within 1.5 eV of the Fermi level it is lowest (0.47) at +1.45 eV.", "The remaining notes are on the crystal's structure and ground state.", "The magnetic order is undecided, since the lowest states are too close to rank with confidence."]}, "run_times": {"this_property": ["Our DFT code, r²SCAN single point with density of states, 2 runs (16 atoms, 1,152-point k-mesh for the density of states, spin-polarised): 82 s (196 k-points) and 5.3 min (600 k-points) on 16 vCPUs."]}}